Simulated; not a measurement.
{"formula": "RbLiZnO2", "space_group": "I-4m2", "property": "refractive index and optical absorption", "method": {"name": "r²SCAN by independent particles, moved to HSE06's gap, without excitons, local fields, phonons or spin–orbit coupling", "program": "dft", "known_error": "In our tests on 54 crystals with direct gaps over 1.2 eV, it missed the refractive index measured below the gap by 3% on average, while Abbe numbers were about a quarter too high, and absorption near the edge was often only half the measured."}, "notes": ["The onsets share the error of HSE06's gap. In our tests on 31 oxides and halides of Zn, Cd, Ga, In, Ge, Sn or Sb, HSE06's gap was nearly always narrower than the measured one, by 0.55 eV on average.", "The remaining notes are on the crystal's structure and ground state.", "The gap in r²SCAN is typically 20 to 30% too narrow, by our tests."], "structure": {"cell": {"a": 3.488, "c": 11.495}, "sites": [["Rb", "2a", 0, 0, 0], ["Li", "2c", 0, 0.5, 0.25], ["Zn", "2d", 0, 0.5, 0.75], ["O", "4e", 0, 0, 0.3322]], "relaxed_in": "r²SCAN", "starting_structure": "a calculated one, made by putting other elements into a structure from the Materials Project or the Crystallography Open Database and relaxing it with the learned potential PET-OMat"}, "values": {"refractive_index_at_long_wavelengths": 1.76, "electronic_permittivity": 3.09, "refractive_index_at_589_nm": 1.79, "refractive_index_at_589_nm_by_polarisation": {"across c": 1.8, "along c": 1.77}, "birefringence_at_long_wavelengths": 0.034, "birefringence_at_589_nm": 0.037, "abbe_number": 31, "onset_of_direct_absorption_at_1_per_μm_eV": 4.06, "onset_above_band_gap_eV": 0.13, "onset_of_direct_absorption_at_10_per_μm_eV": 4.83, "direct_absorption_at_589_nm_per_μm": 0, "efficiency_of_an_ideal_solar_cell_0.5_μm_thick_by_direct_absorption_percent": 0.0}, "ground_state": {"method": "r²SCAN", "program": "dft", "energy_above_hull_meV_per_atom": 0, "magnetic_order": "none"}, "notes_on_the_results": {"notes": ["Every transition is moved up by 1.07 eV, which makes the least direct gap 4.03 eV, as in HSE06. The band gap in HSE06 is 3.93 eV, and without phonons nothing is absorbed between the two.", "The transition across r²SCAN's least direct gap, at Γ, is allowed: its Kane energy 2|p|²/m is 1.49 eV, as a mean over polarisations (0.00 across c and 4.5 along c). Another strong transition lies only 0.10 eV higher, and isn't counted.", "Some polarisation reaches 1 per μm at 4.03 eV, and at 4.12 eV all of them do, a spread of 0.10 eV. By axis, it is first reached at 4.12 eV across c and 4.03 eV along c.", "Up to 11 eV, the mean ε₂, smoothed by 0.1 eV, has peaks of 2.5 at 7.6 eV, 2.7 at 8.7 eV and 2.7 at 9.3 eV."]}, "run_times": {"this_property": ["HSE06 single point with band energies (5 atoms, 147 k-points, bands at 4 k-points): 8 s on 16 vCPUs (Intel Xeon).", "r²SCAN single point with independent-particle optics (5 atoms, 243 k-points, 34 bands, k·p interpolation between the k-points): 11 s on 4 vCPUs (AMD EPYC).", "r²SCAN single point with independent-particle optics (5 atoms, 243 k-points, 1 k-point for the optics, 9 empty bands): 3 s on 4 vCPUs (AMD EPYC).", "Together these used 3.1 vCPU-minutes."]}}